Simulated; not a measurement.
{"title": "CF₃I breaking its C–I bond, on bare Ge(111), with adatoms and rest atoms (2×2)", "sort": "an etchant's dissociation", "process": "chemical etching, by neutral molecules or atoms in a vacuum, with no ions, light or solvent", "equation": "the surface + CF₃I(g) → CF₃ (on 1 Ge) + I (on 1 Ge)", "notation": "A star marks an atom that is bound to the rest of the solid, a dot a dangling bond, and (g) one molecule or atom in the gas.", "surface": "bare Ge(111), with adatoms and rest atoms (2×2).", "molecules": ["CF₃I, trifluoroiodomethane"], "series": [{"series": "A molecule breaks one of its bonds on a bare surface (the surface: bare Ge(111), with adatoms and rest atoms (2×2))", "what_changes": "the etchant", "here": "CF₃I"}, {"series": "A molecule breaks one of its bonds on a bare surface (the etchant: CF₃I)", "what_changes": "the surface and its site", "here": "bare Ge(111), with adatoms and rest atoms (2×2)"}], "method": {"slab": "The slab was cut from the bulk crystal, with 3 bilayers, adatoms on T4 sites and an H-capped back. The lowest bilayer and its H are held. For this record DFT relaxed all but the 36 held atoms of the slab's 87 (Ge₇₅H₁₂), in a periodic cell of 13.86 by 13.86 Å at 120° (1.66 nm²) that is 27.5 Å high. The cell's sides and the held atoms' places were set beforehand, with our DFT code, another plane-wave PAW code.", "dft": "Plane-wave PAW DFT in VASP 6.6.1, with a cutoff of 500 eV, a 2×2 mesh of k-points shifted from Γ by 0.5 and 0.5 of a step, Gaussian smearing of 0.01 eV and a dipole correction. Each gas is one molecule in a box, at the same cutoff. The PAW datasets are VASP's C_GW_new, F_GW_new, Ge_GW, Ge_d, H_GW and I, whose projectors are applied in real space on slabs. Of an element's two, the one with the d shell as valence is for its atoms in the bonds that the search named, those that leave, those bound to N, O or F before the step, and a gas's. Structures were converged on r²SCAN+rVV10's own forces, to 0.045 eV/Å unless a doubt says otherwise, by our optimiser, in which a learned potential only chooses the next point. Each energy is then a single point from a fresh start, with its total moment held at a whole number. Where a closed shell on a slab had orbitals that polarise easily, or a narrow gap, a start with opposed moments was tried too, and a triplet if that won, if the gap was narrow or, in r²SCAN+rVV10, if one atom had filled and empty levels close together. A molecule with a small gap was tried at other total moments. Other methods began from r²SCAN+rVV10's moments, and on a slab kept an open shell's total. The lowest state is given, and that search can miss a lower one. The values in HSE06-D3(BJ), rev-vdW-DF2 and RPBE are such single points on r²SCAN+rVV10's structures, and not those methods' own minima or saddles. RPBE has no dispersion term, so can put a state that dispersion binds, as it does a large adsorbed molecule, far too high. Short launches in RPBE start each run, seed its spins, and print the charges of r²SCAN+rVV10's orbitals, which they then hold still. Their energies and forces, of which VASP can warn, aren't used. HSE06's exact exchange is on VASP's coarser grid (PRECFOCK = Fast), which by an estimate puts about 1% of such cases off by 0.02 to 0.05 eV, or over 10% of a small value.", "search": "Paths were searched with the potential PET-MAD (PET-MAD-S 1.6, learned from r²SCAN without spin), with D3(BJ) added. From 4 choices of reacting atoms it relaxed 112 poses with the bonds half made, tried to climb from 22 of them to saddles, and drove the bonds from 10 other starts, and found 11 paths, repeats included. The choices were of these sorts: with only I drawn to Ge; with I drawn to Ge and C to Ge. 3 of the lowest paths were then tried in DFT. The record gives one that runs downhill from the gas if there is one, and otherwise the lowest, preferring those without side reactions. Each saddle has a negative curvature in DFT, and was followed down on both sides. A lower path, or another reaction altogether, may exist. Any barrier between the gas and the path's start wasn't searched for in DFT. Beside those counts, a second search from 40 new starts, with another learned potential, offered DFT no further path. The lowest product was sought from poses of the whole gas, and then by 175 relaxations in another learned potential, with the fragments set down at random sites or as in like cases' products. DFT relaxed 5 of the forms that those searches gave. The times that are listed leave out those searches' runs on the potentials.", "zero_point_terms": "They are harmonic, from the vibrations of 14 atoms at and around the reacting bonds, with all the others held. DFT's are from central differences of 0.03 Å, which soften the turning of an X–H, so that a free H₂'s or HF's reads up to about 200i cm⁻¹. "}, "known_errors": ["This sort of step hasn't been checked against measurements. Where 17 saddles from the same search were set against experiments, mostly for small molecules on silicon and metals, r²SCAN+rVV10's energy from the gas was off by 0.38 eV on average (70% of their mean size), and too low in 16. These checks, and any counts of repeated searches, are from calculations in our DFT code, another code. The quickest 26 of 28 steps that were searched afresh in both codes had the same sort of outcome, though in one a search found only a part of the path. Their r²SCAN+rVV10 barriers and other energies differed by a mean 0.018 eV (under 2%), and by at most 0.05 eV but for two reaction energies (0.13 and 0.28 eV), whose searches probably found different products. The other 2 weren't compared.", "In a random 44 steps with a whole barrier, a harder search from another seed moved that by a mean 0.04 eV (3%), and lowered no highest saddle by over 0.05 eV, but in two it found only a barrier 0.3 or 0.5 eV (5 or 48%) higher. Of eight with a partial or stray path, it lowered one by 1.05 eV (75% of those barriers' mean). Of 11 with no barrier, it gave a saddle in one. ", "Energies are electronic ones, extrapolated to no smearing, with no zero-point, thermal or entropy terms and no spin–orbit coupling. They hold for this slab and coverage, and the slab's size wasn't varied for this case.", "The usual search tries only some starts, at nearby pairs of sites, so for a dissociation it can miss a much easier route, such as an attack from another side or by a farther atom."], "doubts": ["Some of these results are doubtful; see the notes after them."], "reacting_bonds": {"mechanism_searched": "One C–I bond parts. The halves were drawn towards open atoms of the surface, but are free to end anywhere, or to part further.", "site_and_mechanism": "with I drawn to Ge and C to Ge", "bonds_to_break": ["I92–C88"], "pairs_that_the_search_drew_together": ["Ge63–I92", "Ge73–C88"]}, "outcome": "One saddle was found on the path. The lowest product found with no other bond of the gas parted is CF₃ (on 1 Ge) + I (on 1 Ge), with the surface's Ge54–Ge74 parted.", "values": [{"quantity": "barrier", "definition": "The energy of the saddle less that of the path's start.", "eV": {"r²SCAN+rVV10": 0.53, "HSE06-D3(BJ)": 0.63, "rev-vdW-DF2": 0.51, "RPBE": 0.71}, "agreement": "The slab's 3 methods with dispersion span 0.12 eV, or 23% of r²SCAN+rVV10's value.", "zero_point_term_to_add_eV": {"r²SCAN+rVV10": -0.02}}, {"quantity": "saddle's energy from the gas", "definition": "The energy of the saddle less that of the reactants apart. It's negative where the saddle lies below the gas's level.", "eV": {"r²SCAN+rVV10": 0.1, "HSE06-D3(BJ)": 0.13, "rev-vdW-DF2": 0.07, "RPBE": 0.64}, "agreement": "The slab's 3 methods with dispersion agree on the sign, and span 0.06 eV. RPBE, without dispersion, has the same sign as r²SCAN+rVV10.", "zero_point_term_to_add_eV": {"r²SCAN+rVV10": -0.03}}, {"quantity": "reverse barrier", "definition": "The energy of the saddle less that of the path's end.", "eV": {"r²SCAN+rVV10": 2.17, "HSE06-D3(BJ)": 2.4, "rev-vdW-DF2": 1.84, "RPBE": 1.95}, "agreement": "The slab's 3 methods with dispersion span 0.56 eV, or 26% of r²SCAN+rVV10's value.", "zero_point_term_to_add_eV": {"r²SCAN+rVV10": -0.05}}, {"quantity": "adsorption energy", "definition": "The energy of the path's start less that of the reactants apart. It's negative where the gas binds, before it reacts. Only places near the reacting sites were searched.", "eV": {"r²SCAN+rVV10": -0.44, "HSE06-D3(BJ)": -0.5, "rev-vdW-DF2": -0.44, "RPBE": -0.06}, "agreement": "The slab's 3 methods with dispersion agree on the sign, and span 0.06 eV, or 14% of r²SCAN+rVV10's value. RPBE, without dispersion, has the same sign as r²SCAN+rVV10.", "zero_point_term_to_add_eV": {"r²SCAN+rVV10": 0.0}}, {"quantity": "reaction energy", "definition": "The energy of the path's end less that of the reactants apart. It's negative where the step releases energy. The product is the minimum in which this path ends, and may not be the lowest.", "eV": {"r²SCAN+rVV10": -2.07, "HSE06-D3(BJ)": -2.27, "rev-vdW-DF2": -1.77, "RPBE": -1.31}, "agreement": "The slab's 3 methods with dispersion agree on the sign, and span 0.50 eV, or 24% of r²SCAN+rVV10's value. RPBE, without dispersion, has the same sign as r²SCAN+rVV10.", "zero_point_term_to_add_eV": {"r²SCAN+rVV10": 0.02}}, {"quantity": "reaction energy to the lowest product found", "definition": "The energy of the same bond's splitting, to the lowest product of a separate search over sites and conformers, which a learned potential proposed and DFT relaxed. No path to that product was calculated. This case's series take this value. In it C88 is bonded to F91, F90, F89 and Ge70; I92 is bonded to Ge63.", "eV": {"r²SCAN+rVV10": -2.48, "HSE06-D3(BJ)": -2.62, "rev-vdW-DF2": -2.09, "RPBE": -1.41}, "agreement": "The slab's 3 methods with dispersion agree on the sign, and span 0.53 eV, or 21% of r²SCAN+rVV10's value. RPBE, without dispersion, has the same sign as r²SCAN+rVV10."}], "rate_constants": {"about": "log₁₀ of rates in s⁻¹ over one saddle at one site, by harmonic transition-state theory. Each takes its method's energies, and r²SCAN+rVV10's quantum vibrations of the atoms that the zero-point terms cover, with those under 50 cm⁻¹ raised to that. The spread is that of the methods with dispersion. It isn't the whole error, since tunnelling, other paths, anharmonic motion and the other atoms' entropy are left out. None is given where a barrier is too low for the theory, or from a molecule that the method binds by under 3kT. They haven't been checked against measurements, and aren't rates of growth or etching.", "tables": [{"of": "From the gas over the saddle. It's for a free site and an ideal gas at 1 Torr, and holds while adsorbed molecules mostly desorb again. None is given where they would mostly fill the site.", "rates": [{"celsius": 25, "log10_per_second": {"r²SCAN+rVV10": -0.9, "HSE06-D3(BJ)": -1.5, "rev-vdW-DF2": -0.4, "RPBE": -10.1}, "spread_in_decades": 1.1}, {"celsius": 250, "log10_per_second": {"r²SCAN+rVV10": 0.1, "HSE06-D3(BJ)": -0.3, "rev-vdW-DF2": 0.4, "RPBE": -5.2}, "spread_in_decades": 0.7}, {"celsius": 600, "log10_per_second": {"r²SCAN+rVV10": 0.8, "HSE06-D3(BJ)": 0.6, "rev-vdW-DF2": 1.0, "RPBE": -2.3}, "spread_in_decades": 0.4}]}, {"of": "From the path's start over the saddle. The molecule can desorb instead, so this doesn't rank gases by how readily they react.", "rates": [{"celsius": 25, "log10_per_second": {"r²SCAN+rVV10": 3.8, "HSE06-D3(BJ)": 2.1, "rev-vdW-DF2": 4.2, "RPBE": null}, "spread_in_decades": 2.1}, {"celsius": 250, "log10_per_second": {"r²SCAN+rVV10": 7.5, "HSE06-D3(BJ)": 6.6, "rev-vdW-DF2": 7.7, "RPBE": null}, "spread_in_decades": 1.1}, {"celsius": 600, "log10_per_second": {"r²SCAN+rVV10": 9.5, "HSE06-D3(BJ)": 8.9, "rev-vdW-DF2": 9.7, "RPBE": null}, "spread_in_decades": 0.8}]}, {"of": "Backwards from the path's end over the saddle.", "rates": [{"celsius": 25, "log10_per_second": {"r²SCAN+rVV10": -22.9, "HSE06-D3(BJ)": -26.8, "rev-vdW-DF2": -17.3, "RPBE": -19.2}, "spread_in_decades": 9.5}, {"celsius": 250, "log10_per_second": {"r²SCAN+rVV10": -7.3, "HSE06-D3(BJ)": -9.5, "rev-vdW-DF2": -4.1, "RPBE": -5.2}, "spread_in_decades": 5.4}, {"celsius": 600, "log10_per_second": {"r²SCAN+rVV10": 1.0, "HSE06-D3(BJ)": -0.3, "rev-vdW-DF2": 2.9, "RPBE": 2.3}, "spread_in_decades": 3.2}]}]}, "states": {"about": "All of these are r²SCAN+rVV10's, unless a key names another method. An atom's number is its place in the cell, and a bonded neighbour is any atom within about 1.3 times the sum of the covalent radii, which at a saddle can be a mere contact. Energies count from the surface before the step, with any arriving gas far away. An imaginary wavenumber is from DFT's curvature along a direction that the optimiser's model gave, so its size is roughly a lower limit. A slab's gap and edges are those of the whole thin slab at its k-points, surface states and underside included, so they aren't the material's own. Those points omit Γ, so they can overstate even the slab's gap, and serve only to compare states. Where a molecule has no bound empty level, its LUMO is a state of its box. The dipole is the whole cell's, and is positive where its positive end is on top. Bader's charges are left out where their basins were doubtful, and on a slab with covalent bonds between like atoms, where their signs can mislead. Hirshfeld's are on another scale, and are usually several times smaller. ", "in_order": [{"state": "the surface before the step", "is": "a minimum", "bonded_neighbours_Å": {"Ge63": "Ge59 2.48, Ge51 2.48, Ge50 2.48", "Ge73": "Ge49 2.59, Ge61 2.63, Ge71 2.63, Ge62 2.64"}, "hirshfeld_charges_e": {"Ge63": -0.06, "Ge73": 0.07}, "gap_eV": {"r²SCAN+rVV10": 0.59, "HSE06-D3(BJ)": 0.86}, "band_edges_from_the_vacuum_eV": {"r²SCAN+rVV10": {"highest_filled": -4.79, "lowest_empty": -4.2}, "HSE06-D3(BJ)": {"highest_filled": -4.87, "lowest_empty": -4.01}}, "dipole_e_Å": -0.23}, {"state": "the arriving gas", "is": "a molecule of CIF₃", "lengths_Å": {"I92–C88": 2.16}, "bonded_neighbours_Å": {"C88": "F90 1.33, F91 1.33, F89 1.33, I92 2.16", "I92": "C88 2.16"}, "hirshfeld_charges_e": {"C88": 0.25, "I92": 0.01}, "homo_lumo_gap_eV": {"r²SCAN+rVV10": 4.69, "HSE06-D3(BJ)": 5.58}}, {"state": "the path's start", "is": "a minimum", "energy_eV": -0.44, "lengths_Å": {"I92–C88": 2.22, "Ge63–I92": 3.08, "Ge73–C88": 4.5}, "bonded_neighbours_Å": {"Ge63": "Ge51 2.46, Ge59 2.46, Ge50 2.46, I92 3.08", "Ge73": "Ge49 2.60, Ge71 2.62, Ge62 2.63, Ge61 2.65", "C88": "F90 1.34, F91 1.34, F89 1.34, I92 2.22", "I92": "C88 2.22, Ge63 3.08"}, "hirshfeld_charges_e": {"Ge63": -0.06, "Ge73": 0.08, "C88": 0.22, "I92": -0.01}, "gap_eV": {"r²SCAN+rVV10": 0.59, "HSE06-D3(BJ)": 0.87}, "dipole_e_Å": -0.66}, {"state": "the saddle", "is": "a saddle", "energy_eV": 0.1, "lengths_Å": {"I92–C88": 2.71, "Ge63–I92": 2.67, "Ge73–C88": 2.93}, "bonded_neighbours_Å": {"Ge63": "Ge59 2.43, Ge50 2.43, Ge51 2.45, I92 2.67", "Ge73": "Ge62 2.63, Ge71 2.63, Ge49 2.71, Ge61 2.73", "C88": "F90 1.35, F89 1.36, F91 1.36", "I92": "Ge63 2.67"}, "hirshfeld_charges_e": {"Ge63": 0.0, "Ge73": 0.12, "C88": 0.15, "I92": -0.01}, "gap_eV": {"r²SCAN+rVV10": 0.56, "HSE06-D3(BJ)": 0.84}, "dipole_e_Å": -0.85}, {"state": "the path's end", "is": "a minimum", "energy_eV": -2.07, "lengths_Å": {"I92–C88": 4.83, "Ge63–I92": 2.56, "Ge73–C88": 2.05}, "bonded_neighbours_Å": {"Ge63": "Ge51 2.43, Ge59 2.43, Ge50 2.44, I92 2.56", "Ge73": "C88 2.05, Ge62 2.58, Ge71 2.58, Ge61 2.59, Ge49 2.86", "C88": "F90 1.35, F91 1.35, F89 1.35, Ge73 2.05", "I92": "Ge63 2.56"}, "hirshfeld_charges_e": {"Ge63": 0.04, "Ge73": 0.09, "C88": 0.18, "I92": -0.07}, "gap_eV": {"r²SCAN+rVV10": 0.51, "HSE06-D3(BJ)": 0.79}, "dipole_e_Å": -0.58}]}, "structures": {"about": "Positions in Å of the reacting groups and the atoms that hold them, with the vacuum along +z. The minima and saddles are r²SCAN+rVV10's. The slab is periodic in its plane, so two bonded atoms may be printed a cell apart.", "the path's start": "Ge49 2.32 0.02 13.64; Ge50 2.18 4.02 14.23; Ge51 -1.09 5.92 14.23; Ge59 -1.08 2.13 14.23; Ge61 3.42 -1.89 14.81; Ge62 3.42 1.93 14.80; Ge63 -0.01 4.03 15.37; Ge71 0.11 0.02 14.80; Ge73 2.30 0.03 16.24; C88 1.05 1.95 20.12; F89 2.37 1.74 20.20; F90 0.68 2.68 21.18; F91 0.44 0.76 20.19; I92 0.54 2.98 18.21", "the saddle": "Ge49 2.34 -0.02 13.69; Ge50 2.28 4.01 14.15; Ge51 -1.14 6.00 14.25; Ge59 -1.14 2.03 14.16; Ge61 3.40 -1.87 14.97; Ge62 3.42 1.90 14.83; Ge63 0.01 3.99 15.04; Ge71 0.13 0.00 14.83; Ge73 2.24 0.15 16.39; C88 1.84 1.17 19.10; F89 3.20 1.12 19.12; F90 1.48 1.88 20.20; F91 1.38 -0.09 19.30; I92 0.68 2.92 17.40", "the path's end": "Ge49 2.31 0.02 13.55; Ge50 2.34 3.99 14.22; Ge51 -1.17 6.05 14.19; Ge59 -1.14 1.97 14.22; Ge61 3.36 -1.79 14.87; Ge62 3.38 1.80 14.88; Ge63 -0.01 4.02 14.87; Ge71 0.23 -0.02 14.88; Ge73 2.32 0.01 16.41; C88 2.38 -0.02 18.46; F89 3.65 0.02 18.90; F90 1.73 1.02 19.01; F91 1.82 -1.15 18.95; I92 -0.02 4.04 17.43"}, "notes_on_the_results": {"doubts": ["The (2×2) pattern is a model of the real face's larger c(2×8) reconstruction."]}, "run_times": ["search for the step's paths with the learned potential PET-MAD and D3(BJ) (92 atoms): 1,632 s on 16 vCPUs (AMD EPYC).", "starts for a second search with the learned potential PET-MAD and D3(BJ) (92 atoms): 249 s on 8 vCPUs (AMD EPYC).", "searches for saddles and their ends with a learned potential, and not DFT (92 atoms): 50 s on one shared H100.", "r²SCAN+rVV10 relaxation in VASP, with the learned potential PET-MAD choosing the steps, 9 runs (87 to 92 atoms): 505 to 1,681 s each on 32 vCPUs (AMD EPYC, Intel Xeon).", "r²SCAN+rVV10 single point in VASP, after a rough start in RPBE, 12 runs (87 to 92 atoms): 1,709 to 3,937 s each on 32 vCPUs (AMD EPYC, Intel Xeon).", "r²SCAN+rVV10 relaxation of a molecule in VASP, with the learned potential PET-MAD choosing the steps (5 atoms): 181 s on 8 vCPUs (AMD EPYC).", "r²SCAN+rVV10 single point of a molecule in VASP, after a rough start in RPBE (5 atoms): 87 s on 8 vCPUs (Intel Xeon).", "r²SCAN+rVV10 search for saddles and their ends in VASP, with the learned potential PET-MAD choosing the steps (92 atoms): 25,674 s on 32 vCPUs (AMD EPYC).", "rev-vdW-DF2 single point in VASP, after a rough start in RPBE, 5 runs (87 to 92 atoms): 770 to 2,764 s each on 32 vCPUs (AMD EPYC, Intel Xeon).", "RPBE single point in VASP, after a rough start in RPBE, 4 runs (92 atoms): 658 to 953 s each on 32 vCPUs (AMD EPYC, Intel Xeon).", "HSE06-D3(BJ) single point in VASP, after a rough start in RPBE, 5 runs (87 to 92 atoms): 1,058 to 12,733 s each on 32 vCPUs (AMD EPYC, Intel Xeon).", "rev-vdW-DF2 single point of a molecule in VASP, after a rough start in RPBE (5 atoms): 42 s on 8 vCPUs (AMD EPYC).", "RPBE single point of a molecule in VASP, after a rough start in RPBE (5 atoms): 22 s on 8 vCPUs (AMD EPYC).", "HSE06-D3(BJ) single point of a molecule in VASP, after a rough start in RPBE (5 atoms): 36 s on 8 vCPUs (AMD EPYC).", "a single point in VASP, with no result as it ran out of memory: 512 s on 16 vCPUs (Intel Xeon).", "RPBE single point in VASP, after a rough start in RPBE (87 atoms): 600 s on 16 vCPUs (AMD EPYC).", "r²SCAN+rVV10 force constants by finite differences in VASP, 4 runs (87 to 92 atoms): 9,208 to 19,595 s each on 32 vCPUs (AMD EPYC, Intel Xeon).", "r²SCAN+rVV10 force constants by finite differences in VASP (5 atoms): 777 s on 8 vCPUs (AMD EPYC)."]}